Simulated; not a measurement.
{"material": "amorphous SiO₂/largely crystalline HfO₂ with an oxide layer of 75% V and 25% Ge", "family": "dipole layers between amorphous silica and largely crystalline hafnia", "design": {"dopant": "Ge", "codopant": "V", "share": 75}, "added_cations_1e14_per_cm2": {"Ge": 1.81, "V": 5.44}, "method": "Learned potentials made this structure. NEP89 quenched the two films, and PET-MAD relaxed them, and then, with every mass set to 25 u, melted the middle of the stack at 5000 K, held it at 3200 K for 4.5 ps, cooled it to 1400 K in 9 ps and then to 100 K, and relaxed it. r²SCAN at 500 eV (PAW, Γ point, dipole correction) then relaxed it for up to 12 steps, towards 0.12 eV/Å. Atoms tagged 0 stayed where the potentials put them, and those tagged 2 moved as one body. The undoped stacks' and crystalline oxides' values were calculated beforehand in the DFT code, with the same PAW files. A threshold shift is the vacuum step of a blank, which is the same stack with a layer of HfO₂, less this stack's.", "check_against_measurements": "This method missed its check: for six elements, differences between mean shifts were 0.32 V off, where 0.25 was allowed and predicting no change gives 0.44. That supports a large change's direction, and not its size. The other quantities are unchecked. No measured shift was compared for Ge. No measured shift was compared for V.", "limits": "There is no silicon channel, gate metal or fixed charge, and the layer was put at the interface by hand. The potentials have no explicit long-range electrostatics. PET-MAD's energies favour large dipoles more than r²SCAN's do, so it probably exaggerates differences between layers. The slab's free faces can set its gap. The melt's height is fixed by an assumed volume for each oxide, which the added thickness mostly repeats.", "note": "This is one small glass. Its step scatters from glass to glass by 0.6 to 1.2 V, depending on the layer, so only the mean of many is a prediction. A state's shares are as the DFT code divides it among the atoms, and another division would give other shares.", "zero_of_the_shifts": "The blank only adds HfO₂ to HfO₂, which should shift nothing, yet its vacuum step lies 0.26 ± 0.05 V from that of the stack with no layer, for an unknown cause. So the zero of these shifts is unsure by about that much, and those from the blank were mostly more negative than the measured ones.", "threshold_shift_of_all_cells_V": {"mean": -0.283, "standard_error": 0.065, "cells": 126, "mean_from_the_stack_with_no_layer": -0.012}, "r2SCAN": {"vacuum_step_hafnia_less_silica_eV": -2.06, "slab_gap_eV": 2.167, "highest_filled_state_shares": {"Si": 0.0, "O": 0.94, "Hf": 0.04, "Ge": 0.01, "V": 0.01}, "lowest_empty_state_shares": {"Si": 0.01, "O": 0.25, "Hf": 0.0, "Ge": 0.0, "V": 0.74}, "threshold_shift_V": 0.366, "largest_force_left_eV_per_angstrom": 0.118, "dopants": {"Ge": {"effective_coordination_number": 3.97, "oxygen_bond_angstrom": 1.74, "share_of_its_oxygens_on_Si": 0.0, "share_of_its_oxygens_on_Hf": 0.43}, "V": {"effective_coordination_number": 4.12, "oxygen_bond_angstrom": 1.739, "share_of_its_oxygens_on_Si": 0.33, "share_of_its_oxygens_on_Hf": 0.38}}, "Si_O_Si_bridges": 44, "oxygens_on_one_Si": 8, "O_O_bonds": 0}, "structure_from_the_learned_potentials": {"cell_angstrom": [10.5, 10.5, 30.0], "elements": "Si O O O O O Si O O O O O Si Si O Si O O O Si O O O Si O Si Si Si O O Si Si O Si Si Si O O O Si Si O Si O O Si O O O O O Si O Si O O O O Si O Si O Si O O O O O O O O O O O O O O O Hf Hf O O O O O Hf Hf Hf Hf O O O O O O O Hf O Hf Hf O Hf O Hf Hf O O O O O Hf O O O O O O Hf O O O Hf O O Hf Hf O Hf O O Hf O Hf Hf O Hf O O O O O O Hf Hf O O Ge O O Ge O V O O V O O O V V O V O V O O O O O O O", "tags": "110111110011111110000100100001110110001000001000001010101010001011100111111222121221212111212211212222212221112112122112121111122212212211122211111111111111111111111111111", "positions_angstrom": [[9.58, 2.973, 11.516], [2.372, 6.601, 13.295], [5.498, 1.942, 7.953], [5.576, 7.622, 11.984], [6.183, 8.133, 16.393], [3.633, 7.765, 10.177], [2.505, 6.745, 9.618], [9.106, 7.986, 16.916], [8.62, 5.064, 6.853], [3.021, 6.167, 8.159], [3.55, 0.991, 12.852], [8.132, 2.436, 11.944], [4.991, 8.452, 10.728], [6.773, 2.182, 12.744], [4.421, 5.265, 12.104], [9.233, 8.162, 13.046], [5.638, 1.968, 11.632], [2.45, 4.68, 5.95], [6.457, 4.384, 8.182], [3.416, 8.642, 6.414], [3.221, 0.674, 7.593], [8.302, 5.996, 9.359], [1.993, 8.897, 7.21], [6.089, 3.212, 7.13], [0.073, 7.781, 13.886], [8.752, 9.887, 7.475], [2.376, 6.126, 6.644], [6.188, 8.374, 7.965], [5.011, 3.895, 6.127], [3.7, 1.558, 10.061], [2.829, 5.387, 12.301], [4.365, 0.994, 11.451], [9.232, 0.253, 6.176], [8.459, 5.808, 10.958], [1.065, 6.577, 14.295], [0.744, 7.982, 7.736], [3.233, 3.182, 7.946], [9.786, 8.64, 7.648], [1.114, 7.54, 9.273], [7.53, 5.58, 7.969], [8.826, 3.444, 6.754], [0.48, 1.343, 7.793], [0.002, 1.269, 6.233], [3.533, 9.895, 5.384], [2.235, 5.642, 10.789], [3.462, 3.5, 6.346], [7.404, 2.807, 6.283], [4.726, 8.61, 7.347], [8.807, 0.345, 8.794], [3.287, 2.171, 5.439], [8.982, 7.131, 11.799], [3.953, 1.818, 8.494], [0.092, 2.817, 12.739], [2.821, 0.724, 5.986], [2.334, 4.016, 13.042], [9.991, 2.781, 5.826], [6.367, 3.323, 13.805], [9.069, 2.975, 8.296], [5.781, 6.072, 12.393], [6.768, 6.92, 7.547], [9.789, 1.638, 8.853], [0.836, 6.633, 6.806], [0.886, 3.761, 13.755], [7.237, 9.408, 7.301], [4.748, 9.96, 11.173], [10.199, 2.027, 10.351], [0.228, 5.234, 13.924], [3.229, 7.18, 5.733], [1.272, 0.677, 5.472], [6.994, 5.421, 11.548], [9.461, 4.551, 11.152], [6.12, 8.475, 9.566], [0.921, 4.971, 20.702], [8.754, 5.291, 21.064], [7.816, 3.384, 19.465], [10.087, 5.299, 24.567], [2.03, 5.305, 24.606], [7.598, 3.557, 22.798], [2.495, 3.734, 20.024], [0.882, 0.049, 24.187], [1.835, 6.911, 18.801], [10.124, 3.549, 22.61], [2.031, 8.798, 24.607], [7.99, 8.415, 14.104], [4.832, 5.311, 24.548], [9.952, 10.295, 20.406], [3.462, 8.804, 23.072], [9.788, 3.603, 20.397], [0.844, 7.006, 20.594], [1.057, 9.073, 20.934], [4.833, 1.81, 24.55], [9.785, 7.269, 19.604], [10.124, 7.051, 22.61], [4.873, 7.056, 22.59], [0.828, 2.8, 19.518], [9.327, 1.14, 14.496], [8.715, 5.307, 23.094], [7.294, 6.628, 18.496], [8.714, 1.807, 23.094], [0.882, 7.052, 24.189], [7.6, 7.059, 22.799], [6.123, 0.059, 24.182], [4.832, 8.808, 24.546], [2.551, 10.464, 20.375], [0.884, 3.55, 24.189], [2.344, 0.051, 22.789], [4.872, 3.554, 22.594], [9.229, 1.665, 20.939], [2.782, 1.673, 17.564], [6.183, 5.608, 20.615], [6.124, 3.558, 24.182], [0.117, 5.13, 17.789], [6.276, 8.262, 20.675], [7.272, 5.308, 24.611], [3.009, 1.854, 20.984], [2.346, 3.554, 22.792], [10.087, 8.807, 24.566], [4.97, 9.3, 17.416], [6.439, 1.504, 20.453], [2.034, 1.8, 24.606], [1.12, 0.148, 18.996], [6.124, 7.058, 24.179], [7.816, 5.769, 15.862], [2.148, 0.572, 15.283], [4.678, 6.992, 20.334], [4.278, 3.07, 17.231], [4.145, 10.486, 19.221], [3.463, 1.803, 23.075], [7.274, 1.81, 24.616], [7.596, 0.06, 22.8], [6.104, 3.624, 20.586], [7.272, 8.81, 24.612], [3.462, 5.306, 23.074], [5.66, 10.142, 20.466], [2.344, 7.054, 22.787], [8.714, 8.809, 23.093], [8.659, 8.945, 21.037], [8.938, 10.445, 18.635], [2.721, 4.464, 17.965], [4.871, 0.057, 22.593], [10.092, 1.8, 24.563], [10.122, 0.047, 22.607], [7.917, 7.005, 20.292], [7.448, 1.538, 18.519], [1.572, 6.507, 15.846], [8.444, 3.612, 15.034], [9.19, 9.701, 17.047], [5.53, 4.469, 16.176], [6.11, 5.944, 13.975], [7.53, 7.172, 16.878], [7.924, 10.251, 15.938], [1.542, 5.788, 17.518], [6.471, 10.119, 18.567], [3.94, 2.493, 15.299], [8.192, 10.27, 14.149], [9.307, 9.788, 12.748], [4.656, 10.373, 15.522], [6.88, 0.684, 13.489], [1.835, 0.263, 17.188], [3.654, 0.939, 14.669], [4.54, 7.724, 18.544], [9.515, 2.49, 15.582], [4.584, 3.463, 19.36], [6.71, 4.676, 15.026], [0.217, 10.318, 16.549], [3.441, 5.431, 20.941], [8.996, 2.135, 17.153], [2.808, 9.443, 17.217], [0.697, 3.072, 15.237], [5.947, 2.058, 17.434], [3.706, 8.82, 21.019]]}, "structure_after_r2SCAN": {"cell_angstrom": [10.5, 10.5, 30.0], "elements": "Si O O O O O Si O O O O O Si Si O Si O O O Si O O O Si O Si Si Si O O Si Si O Si Si Si O O O Si Si O Si O O Si O O O O O Si O Si O O O O Si O Si O Si O O O O O O O O O O O O O O O Hf Hf O O O O O Hf Hf Hf Hf O O O O O O O Hf O Hf Hf O Hf O Hf Hf O O O O O Hf O O O O O O Hf O O O Hf O O Hf Hf O Hf O O Hf O Hf Hf O Hf O O O O O O Hf Hf O O Ge O O Ge O V O O V O O O V V O V O V O O O O O O O", "tags": "110111110011111110000100100001110110001000001000001010101010001011100111111222121221212111212211212222212221112112122112121111122212212211122211111111111111111111111111111", "positions_angstrom": [[9.687, 2.969, 11.453], [2.637, 6.513, 13.154], [5.498, 1.942, 7.953], [5.612, 7.545, 11.968], [6.366, 7.93, 16.07], [3.643, 7.698, 10.194], [2.497, 6.722, 9.604], [9.292, 7.734, 16.641], [8.62, 5.064, 6.853], [3.021, 6.167, 8.159], [3.59, 0.98, 12.735], [8.227, 2.429, 11.825], [5.006, 8.375, 10.72], [6.886, 2.062, 12.595], [4.55, 5.145, 11.837], [9.508, 8.109, 12.9], [5.756, 1.822, 11.488], [2.45, 4.68, 5.95], [6.457, 4.384, 8.182], [3.416, 8.642, 6.414], [3.221, 0.674, 7.593], [8.328, 5.989, 9.335], [1.993, 8.897, 7.21], [6.089, 3.212, 7.13], [0.389, 7.783, 13.7], [8.752, 9.887, 7.475], [2.376, 6.126, 6.644], [6.188, 8.374, 7.965], [5.011, 3.895, 6.127], [3.696, 1.534, 10.044], [2.974, 5.275, 12.145], [4.423, 0.929, 11.359], [9.232, 0.253, 6.176], [8.589, 5.787, 10.909], [1.334, 6.554, 14.146], [0.744, 7.982, 7.736], [3.233, 3.182, 7.946], [9.786, 8.64, 7.648], [1.118, 7.537, 9.274], [7.53, 5.58, 7.969], [8.826, 3.444, 6.754], [0.48, 1.343, 7.793], [0.002, 1.269, 6.233], [3.533, 9.895, 5.384], [2.245, 5.552, 10.708], [3.462, 3.5, 6.346], [7.404, 2.807, 6.283], [4.726, 8.61, 7.347], [8.807, 0.345, 8.794], [3.287, 2.171, 5.439], [9.218, 7.091, 11.67], [3.953, 1.818, 8.494], [0.158, 2.82, 12.707], [2.821, 0.724, 5.986], [2.48, 3.926, 12.924], [9.991, 2.781, 5.826], [6.41, 3.176, 13.658], [9.069, 2.975, 8.296], [5.841, 5.986, 12.324], [6.768, 6.92, 7.547], [9.789, 1.638, 8.853], [0.836, 6.633, 6.806], [1.042, 3.735, 13.67], [7.237, 9.408, 7.301], [4.745, 9.882, 11.144], [10.304, 2.005, 10.316], [0.442, 5.23, 13.829], [3.229, 7.18, 5.733], [1.272, 0.677, 5.472], [7.172, 5.422, 11.612], [9.593, 4.53, 11.062], [6.136, 8.432, 9.565], [1.056, 4.606, 20.447], [8.874, 4.927, 20.754], [7.956, 3.046, 19.174], [10.219, 4.922, 24.255], [2.162, 4.928, 24.294], [7.73, 3.18, 22.486], [2.613, 3.381, 19.714], [1.014, -0.328, 23.874], [2.107, 6.654, 18.645], [10.256, 3.172, 22.297], [2.163, 8.421, 24.294], [8.29, 8.316, 13.981], [4.963, 4.934, 24.236], [10.101, 9.923, 20.12], [3.594, 8.427, 22.759], [9.923, 3.246, 20.093], [0.982, 6.641, 20.347], [1.198, 8.705, 20.66], [4.965, 1.433, 24.237], [9.946, 6.907, 19.327], [10.256, 6.674, 22.298], [5.004, 6.679, 22.277], [0.938, 2.54, 19.102], [9.574, 0.98, 14.33], [8.847, 4.93, 22.782], [7.471, 6.326, 18.131], [8.846, 1.43, 22.781], [1.014, 6.674, 23.876], [7.732, 6.682, 22.486], [6.255, -0.318, 23.869], [4.963, 8.431, 24.233], [2.702, 10.088, 20.087], [1.015, 3.173, 23.876], [2.476, -0.326, 22.476], [5.004, 3.177, 22.281], [9.392, 1.308, 20.636], [2.959, 1.414, 17.384], [6.312, 5.259, 20.25], [6.256, 3.181, 23.869], [0.378, 4.996, 17.464], [6.405, 7.88, 20.356], [7.403, 4.932, 24.299], [3.088, 1.487, 20.68], [2.478, 3.177, 22.479], [10.219, 8.43, 24.253], [5.118, 9.032, 17.114], [6.612, 1.155, 20.172], [2.165, 1.423, 24.294], [1.262, -0.16, 18.754], [6.256, 6.681, 23.866], [8.022, 5.607, 15.46], [2.244, 0.436, 15.087], [4.781, 6.64, 19.979], [4.484, 2.818, 17.031], [4.31, 10.138, 18.957], [3.595, 1.426, 22.762], [7.406, 1.433, 24.304], [7.728, -0.317, 22.487], [6.264, 3.277, 20.324], [7.403, 8.433, 24.3], [3.594, 4.929, 22.761], [5.846, 9.78, 20.167], [2.475, 6.677, 22.474], [8.846, 8.432, 22.78], [8.776, 8.59, 20.722], [9.098, 10.149, 18.364], [2.937, 4.234, 17.711], [5.003, -0.32, 22.28], [10.223, 1.424, 24.25], [10.254, -0.33, 22.295], [8.047, 6.644, 19.951], [7.608, 1.21, 18.234], [1.883, 6.465, 15.681], [8.526, 3.388, 14.84], [9.364, 9.44, 16.77], [5.779, 4.263, 16.138], [5.983, 5.756, 13.922], [7.703, 6.955, 16.54], [8.087, 10.125, 15.755], [1.825, 5.616, 17.282], [6.64, 9.775, 18.291], [4.06, 2.368, 15.115], [8.405, 10.193, 13.965], [9.486, 9.718, 12.548], [4.784, 10.207, 15.264], [7.06, 0.586, 13.344], [1.989, 0.028, 16.954], [3.758, 0.81, 14.499], [4.718, 7.421, 18.197], [9.687, 2.367, 15.402], [4.724, 3.082, 19.136], [6.8, 4.497, 14.85], [0.39, 10.059, 16.302], [3.575, 5.068, 20.639], [9.202, 1.924, 16.946], [2.956, 9.204, 16.918], [0.856, 3.029, 15.141], [6.101, 1.721, 17.161], [3.843, 8.426, 20.708]]}, "run_times": ["melt and quench of 2 cells with the learned potential PET-MAD, 64 runs (171 atoms): 2,425 to 5,981 s each on 4 vCPUs (AMD EPYC, Intel Xeon).", "r²SCAN relaxation, 128 runs (171 atoms): 120 to 1,253 s each on 16 vCPUs (AMD EPYC, Intel Xeon).", "HSE06 single point, 4 runs (171 atoms): 640 to 1,909 s each on 16 vCPUs (AMD EPYC, Intel Xeon)."]}